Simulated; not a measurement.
{"formula": "RbFe2Te3", "space_group": "Cmcm", "property": "magnetocrystalline anisotropy and orbital moments", "method": {"name": "r²SCAN with spin–orbit coupling, by second variation with a local stand-in for r²SCAN's exchange–correlation kernel in the spins' response", "program": "dft", "known_error": "On insulators with first-row d³ or high-spin d⁵ ions in our tests, it missed the measured anisotropy by up to 0.35 meV per magnetic atom."}, "notes": ["Orbital moments are means over a site's atoms, within atomic spheres, in second variation, and positive where parallel to the atom's spin.", "The finest k-mesh has 192 points, with 393 empty bands and a smearing of 0.05 eV.", "The anisotropy is for 0 K, and includes the dipolar energy. We haven't tested the orbital moments against measurements.", "The remaining notes are on the crystal's structure and ground state.", "r²SCAN's large moments can open a gap in a chalcogenide or pnictide of Fe, Co or Ni that is really a metal, as FeSe is, though a real gap may also be over twice as wide.", "r²SCAN+rVV10 can choose the wrong magnetic order, or give one to a crystal that really has none."], "values": {"anisotropy_constant_MJ_per_m3": 0.33, "anisotropy_energy_meV_per_magnetic_atom": 0.19, "easy_axis": "[1 0.02 0]", "hard_axis": "[−0.03 1 0]", "direction_is_clear_of_the_known_error": false, "orbital_moments_μB": {"spins along [1 0.02 0]": {"Fe": 0.104}, "spins along c": {"Fe": 0.107}}}, "structure": {"cell": {"a": 9.967, "b": 12.558, "c": 6.022}, "sites": [["Rb", "4c", 0, 0.1577, 0.25], ["Fe", "8e", 0.3636, 0, 0], ["Te", "4c", 0, 0.6305, 0.25], ["Te", "8g", 0.2223, 0.881, 0.25]], "relaxed_in": "r²SCAN+rVV10", "starting_structure": "a calculated one from the Materials Project"}, "ground_state": {"method": "r²SCAN+rVV10", "program": "dft", "energy_above_hull_meV_per_atom": 0, "magnetic_order": "antiferromagnetic"}, "notes_on_the_results": {"notes": ["In the calculated order, spins are parallel out to 2.72 Å, and opposed in all of the Fe–Fe pairs at 3.01 Å and in all at 4.06 Å. The real crystal's pattern can be another.", "Spin–orbit coupling is added to the collinear state by second variation. In r²SCAN the spin moments within atomic spheres are Fe ±3.20 μB. Without spin–orbit coupling, and on a rough k-mesh, the gap is about 0.9 eV.", "The easiest direction comes out as [1 0.02 0]. Spins along c cost 0.194 meV per magnetic atom more, and along [−0.03 1 0], the hardest, 0.688. The barrier between the first two is K = 0.329 MJ/m³, to within about 0.001 from the k-points and their smearing. In our tests on insulators semilocal functionals have missed by as much as this K, so which direction is easiest is in some doubt. The order has less symmetry than the crystal, and this is for the domain whose spins are reversed by the shortest step along [1 −1 0] and kept by that along [110].", "In meV per magnetic atom, the energy along c less that along [1 0.02 0] is made of +0.077 from spin–orbit coupling in second variation and +0.117 from the dipolar fields of every atom's moment, an anion's too (without a sample's shape). Half the change in each element's spin–orbit energy is Rb +0.003, Fe −0.106, Te +0.163. That splits what two elements cause together equally between them, and would add up to the first part if second order were exact."]}, "run_times": {"this_property": ["r²SCAN single point with force-theorem magnetic anisotropy, 2 runs (24 atoms, 24 k-points, spin-polarised): 2.5 min and 15 min (192-point k-mesh for the non-self-consistent bands) on 16 vCPUs (AMD EPYC).", "pymatgen, Ewald sums of magnetic dipoles: 1 s on 4 vCPUs (AMD EPYC).", "Together these used 4.6 vCPU-hours."]}}